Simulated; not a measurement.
{"formula": "Hf3FeCo8", "space_group": "R3m", "property": "magnetic ground state among collinear orders", "method": {"name": "r²SCAN", "program": "dft", "known_error": "On metals of V to Ni other than oxides and halides in our tests, it told rightly whether a magnet has a net moment or is an antiferromagnet in 82 of 96, made strong magnets' net moments 14% too large on average, and gave moments to 13 of 22 that have no magnetic order. Its competing phases and elements may have used any of our builds. Put on one zero, their energies agreed within 0.13 meV per atom in nine of ten, but about one magnetic run in fifty ended in another state."}, "notes": ["The moments are spins alone, and a site's is that within a sphere whose radius is about 0.4 of its atom's shortest bond.", "A label such as Hf1 counts that element's sites, in the structure's order.", "The values with spin–orbit coupling rest on a further run, with no atom moved and the spins started along c. All the others leave it out.", "Moments that are too large can reverse the polarisation's sign, as they do in iron.", "r²SCAN puts the magnetic metals Cr, Fe and Co too low in energy beside many of their compounds, so one that has been made can seem unstable, most of all where that element is among its competing phases.", "In our tests r²SCAN made most magnetic metals' net moments too large, a few by over half. A weak moment can be several times too large, and even a large one may not be real."], "caution": "Some of these results are doubtful; see the notes after them.", "structure": {"cell": {"a": 4.809, "c": 23.612}, "sites": [["Hf", "3a", 0, 0, 0], ["Hf", "3a", 0, 0, 0.1276], ["Hf", "3a", 0, 0, 0.5104], ["Fe", "3a", 0, 0, 0.6312], ["Co", "3a", 0, 0, 0.3164], ["Co", "3a", 0, 0, 0.8163], ["Co", "9b", 0.1672, 0.8328, 0.3991], ["Co", "9b", 0.1662, 0.8338, 0.9007]], "relaxed_in": "r²SCAN", "starting_structure": "a calculated one from the Alexandria database"}, "values": {"magnetic_order": "ferromagnetic", "kind_of_order_is_decided_in_this_method": true, "net_moment_μB_per_formula_unit": 12.88, "magnetisation_T": 0.95, "site_moments_μB": {"Hf1": -0.3, "Hf2": -0.29, "Hf3": -0.31, "Fe": 3.13, "Co1": 1.7, "Co2": 1.43, "Co3": 1.5, "Co4": 1.58}, "spin_polarisation_at_fermi_level_percent": -32, "with_spin_orbit": {"sizes_of_spin_moments_μB": {"Hf": 0.3, "Fe": 3.12, "Co": {"from": 1.42, "to": 1.69}}, "net_spin_moment_μB_per_formula_unit": 12.76}, "without_it_on_the_same_k_points": {"sizes_of_spin_moments_μB": {"Hf": 0.3, "Fe": 3.12, "Co": {"from": 1.43, "to": 1.69}}, "net_spin_moment_μB_per_formula_unit": 12.77}, "list_of_orders": [{"order": "parallel spins", "energy_meV_per_magnetic_atom": 0}, {"order": "spins opposed in none of the Co1–Co4 pairs at 2.39 Å, none of the Co1–Co3 pairs at 2.40 Å, all of the Co2–Co3 pairs at 2.42 Å, none of the Co2–Co4 pairs at 2.43 Å and none of the Co3–Fe pairs at 2.76 Å", "energy_meV_per_magnetic_atom": 32}, {"order": "spins opposed in none of the Co1–Co4 pairs at 2.39 Å, none of the Co1–Co3 pairs at 2.40 Å, none of the Co2–Co3 pairs at 2.42 Å, all of the Co2–Co4 pairs at 2.43 Å and none of the Co3–Fe pairs at 2.76 Å", "energy_meV_per_magnetic_atom": 37}, {"order": "spins opposed in all of the Co1–Co4 pairs at 2.39 Å, none of the Co1–Co3 pairs at 2.40 Å, none of the Co2–Co3 pairs at 2.42 Å, none of the Co2–Co4 pairs at 2.43 Å and none of the Co3–Fe pairs at 2.76 Å", "energy_meV_per_magnetic_atom": 80}, {"order": "Co opposed to Fe (spins opposed in none of the Co1–Co4 pairs at 2.39 Å, none of the Co1–Co3 pairs at 2.40 Å, none of the Co2–Co3 pairs at 2.42 Å, none of the Co2–Co4 pairs at 2.43 Å and all of the Co3–Fe pairs at 2.76 Å)", "energy_meV_per_magnetic_atom": 123}]}, "ground_state": {"method": "r²SCAN", "program": "dft", "energy_above_hull_meV_per_atom": 47}, "notes_on_the_results": {"notes": ["By their coarse meshes of k-points, the list's energies can be several meV off.", "The polarisation is averaged over about 0.1 eV, and is negative since it favours the minority spin.", "The opposed moments on Hf are too small to count in the order's name, and over 0.5 μB they would make it ferrimagnetic.", "This is the lowest state found from 35 collinear starts. The list's distances and energies, per Fe or Co atom, are from rougher runs with fewer k-points, on the structure relaxed from parallel spins. With the two compared states relaxed and with the full k-points, the best other state lies 30 meV per Fe or Co atom higher. The list leaves out further states, from +70 up."]}}